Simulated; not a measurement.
{"formula": "Mn2AlSi", "space_group": "Pmmm", "property": "electric field gradients and quadrupole couplings", "method": {"name": "r²SCAN", "program": "dft", "known_error": "In our tests on 74 crystals, none a known magnet or with a U, 83 quadrupole couplings lay typically 10% from the measured ones, but small ones can be far off, and in four salts with nearly degenerate d orbitals Fe's Mössbauer splittings were mostly 1.6 to 3 times too large."}, "notes": ["The gradients are for atoms at rest. Vzz is the tensor's principal value of largest size. A coupling is the size of eQVzz/h, for the isotope's tabulated quadrupole moment Q (Stone, IAEA, INDC(NDS)-0833, 2021).", "The gradients are those of the magnetic state, whose order, uneven filling of the orbitals or slight distortion can give a site a gradient or an asymmetry that the structure's symmetry forbids. Where it makes a site's atoms differ, the largest is given. An NQR line leaves out the hyperfine field of that order, which would split it.", "The remaining notes are on the crystal's structure and ground state.", "r²SCAN can give a metal moments that are too large, or that the real one lacks, and can choose the wrong order."], "caution": "Some of these results are doubtful; see the notes after them.", "values": {"sites": {"Mn": {"Vzz_1e21_V_per_m2": 4.25, "asymmetry": 0.5, "isotope": "55Mn", "quadrupole_coupling_size_MHz": 33.9, "highest_NQR_line_MHz": 9.73}, "Al": {"Vzz_1e21_V_per_m2": 2.05, "asymmetry": 0.43, "Vzz_axis": "along c (towards a neighbouring Si)", "isotope": "27Al", "quadrupole_coupling_size_MHz": 7.25, "highest_NQR_line_MHz": 2.1}, "Si": {"Vzz_1e21_V_per_m2": 2.76, "asymmetry": 0.88}}}, "structure": {"cell": {"a": 2.687, "b": 3.623, "c": 5.332}, "sites": [["Mn", "2q", 0, 0, 0.2562], ["Al", "1f", 0.5, 0.5, 0], ["Si", "1h", 0.5, 0.5, 0.5]], "relaxed_in": "r²SCAN", "starting_structure": "a calculated one from the Alexandria database"}, "ground_state": {"method": "r²SCAN", "program": "dft", "energy_above_hull_meV_per_atom": 51, "magnetic_order": "antiferromagnetic"}, "notes_on_the_results": {"notes": ["By Löwdin's projections, Al's p orbital along the axis of Vzz holds 0.73 electrons, and the two across it 0.89 each on average. These counts move charge from anions to cations, so they compare only between sites with like neighbours, and to about 0.03 electron. In our tests an imbalance of under 0.2 electron followed the gradient poorly.", "At Mn and Si, a coarser mesh of k-points may change the gradient by up to a quarter, or by 0.04 × 10²¹ V/m² where it is small.", "Where the asymmetry is near 1, Vzz's sign and axis say little.", "The remaining notes are on the crystal's structure and ground state.", "The crystal's relaxation began in space group P4/mmm with 4 atoms in the primitive cell, and didn't keep that symmetry.", "Another structure of this formula, one built by analogy with a form of Fe₂AlSi, in space group P4/nmm, lies 17 meV per atom below the crystal.", "Against the structure on which the magnetic orders were first compared, the lowest one's relaxation strains the crystal by up to 17.1%."]}, "run_times": {"this_property": ["r²SCAN single point with electric field gradients, 2 runs (8 atoms, spin-polarised): 19 s (1,728 k-points) and 32 s (3,888 k-points) on 16 vCPUs (AMD EPYC).", "r²SCAN single point (8 atoms, 2,304 k-points, spin-polarised): 29 s on 16 vCPUs (AMD EPYC).", "Together these used 21 vCPU-minutes."]}}